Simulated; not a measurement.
{"formula": "Fe2Ni", "space_group": "C2/m", "property": "orbital make-up of the electronic states", "method": {"name": "r²SCAN, with Löwdin's projections of the states", "program": "our DFT code", "known_error": "In our tests on 61 crystals, our DFT code and VASP agreed within 0.05 eV on a centre and 1 point on a share nine times in ten, but another choice of orbitals often changes a share by 10 to 60% of itself, and typically moves a centre by 0.1 eV, or by 0.3 for an early metal's d and 0.7 for a metal's p."}, "notes": ["Our DFT code projects the states on free atoms' orbitals, made orthogonal by Löwdin's method, and our own script averages over energy, so counts and shares are approximate.", "A shell's centre is the mean energy of the middle 80% of its filled states, over all its element's atoms, and its marks are the means around their 10% and 90% points. Its count includes its share of the bonds, so a formally empty shell has one too.", "Energies are from the Fermi level, and states are counted down to −12 eV. A shell may have gaps between its marks, so its centre is a mean and needn't be a level. Weight in a distant band can pull a mark far out, and the centre too.", "Densities of states are of both spins, and are converged to about 5%, except beside narrow peaks and in dips. Those at the Fermi level are averaged over about 0.1 eV, so beside a steep edge they take in its tail.", "The rest of the states lies in shells that aren't named, such as most elements' outer s, or in no orbital, as between the atoms. Most metals' empty p shells aren't projected on, so their neighbours' counts and shares take in part of that weight.", "The remaining notes are on the crystal's structure and ground state.", "r²SCAN puts the magnetic metals Cr, Fe and Co too low in energy beside many of their compounds, so one that has been made can seem unstable, most of all where that element is among its competing phases.", "r²SCAN can give a metal moments that are too large, or that the real one lacks, and can choose the wrong order."], "caution": "The crystal's structure or ground state is in some doubt; see the notes after the results.", "structure": {"cell": {"a": 8.916, "b": 2.885, "c": 5.646, "beta": 108.36}, "sites": [["Fe", "2a", 0, 0, 0], ["Fe", "2c", 0, 0, 0.5], ["Fe", "4i", 0.3322, 0, 0.1691], ["Ni", "4i", 0.3378, 0, 0.6717]], "relaxed_in": "r²SCAN", "starting_structure": "a calculated one from the Alexandria database"}, "values": {"filled_shells": {"Fe 3d": {"electrons_per_atom": 6.7, "centre_eV": -2.9, "lower_mark_eV": -5.0, "upper_mark_eV": -1.0}, "Ni 3d": {"electrons_per_atom": 8.8, "centre_eV": -2.63, "lower_mark_eV": -4.4, "upper_mark_eV": -1.1}}, "states_at_the_fermi_level_per_eV_per_atom": 0.81, "mean_states_per_eV_per_atom_in_ranges_from_the_fermi_level": {"−1.5 to 0 eV": 0.93, "−0.3 to 0 eV": 0.81, "0 to 0.3 eV": 0.79, "0 to 1.5 eV": 0.77}, "shares_at_the_fermi_level_percent": {"Fe 3d": 44, "Ni 3d": 41, "the rest": 15}, "states_at_the_fermi_level_per_eV_per_atom_of_its_element": {"Fe 3d": 0.54, "Ni 3d": 0.99}}, "ground_state": {"method": "r²SCAN", "program": "our DFT code", "energy_above_hull_meV_per_atom": 47, "magnetic_order": "ferromagnetic"}, "notes_on_the_results": {"notes": ["Within 1.5 eV of the Fermi level the density of states, per eV and atom and averaged over about 0.1 eV, is highest (1.60) at −1.40 eV. Within 1.5 eV of the Fermi level it is lowest (0.52) at −0.60 eV.", "The remaining notes are on the crystal's structure and ground state.", "The crystal's relaxation moved far from the starting structure.", "Another structure of this formula, one from Alexandria in space group Cmcm, lies 10 meV per atom below the crystal."]}, "run_times": {"this_property": ["Our DFT code, r²SCAN single point with density of states (6 atoms, 1,183 k-points, 6,912-point k-mesh for the density of states, spin-polarised): 55 s on 16 vCPUs (AMD EPYC)."]}}